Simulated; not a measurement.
{"formula": "LuNb0.25Ta0.75O4", "space_group": "C2/c", "property": "random alloy", "of": {"alloy": "LuNb1-xTaxO4", "x": 0.75}, "method": {"name": "r²SCAN on a special quasirandom cell of 120 atoms, at 0 K and without the entropy of mixing; the gap is HSE06's without spin–orbit coupling, self-consistent on one k-point, plus what a dense mesh adds in the end members, and with degenerate band edges averaged", "program": "The DFT code, and icet 4.0 for the arrangement"}, "notes": ["The gap with spin–orbit coupling is HSE06's, less the 0.04 eV that the coupling takes from the end members' gaps in r²SCAN, in proportion.", "In our tests two codes' mixing energies differed by up to 1.3 meV per atom, which here would be 0.04 eV in the interaction parameter.", "The distances are means over each shared site's 4 nearest atoms.", "Coordinates of k are in the reciprocal axes of the conventional cell."], "caution": "Some of these results are doubtful; see the notes after them.", "structure": {"cell": {"a": 6.936, "b": 10.832, "c": 5.03, "beta": 131.26}, "sites": [["Lu", "4e", 0, 0.1306, 0.25], [{"Nb": 0.25, "Ta": 0.75}, "4e", 0, 0.6046, 0.25], ["O", "8f", 0.1618, 0.2887, 0.6611], ["O", "8f", 0.253, 0.0318, 0.7847]], "relaxed_in": "r²SCAN", "starting_structure": "one between the relaxed LuNbO4 and LuTaO4, both begun in the structure of LuNbO4, which is a calculated one from the Materials Project"}, "values": {"band_gap_eV": 5.35, "band_gap_with_spin_orbit_eV": 5.31, "gap_type": null, "bowing_at_this_x_eV": null, "end_members_gaps_in_this_structure_eV": {"LuNbO4": 5.23, "LuTaO4": 5.75}, "mixing_energy_meV_per_atom": 0.2, "interaction_parameter_eV_per_shared_site": 0.007, "formation_energy_eV_per_atom": -3.497, "density_g_per_cm3": 9.3, "volume_Å3_per_atom": 11.84, "volume_above_vegards_law_percent": 0.0, "mean_nearest_neighbour_distances_Å": {"Nb–O": 1.89, "Ta–O": 1.9}}, "ground_state": {"method": "r²SCAN", "program": "dft", "energy_above_hull_meV_per_atom": 3}, "notes_on_the_results": {"notes": ["The conduction bottom has only 45% of its weight near k = (0.09, 0, 0.4), unlike an end member's, so the gap counts as neither direct nor indirect. It may be narrower in a larger cell.", "The bowing has no value, since a band edge is unlike the end members'. Taken as they stand, the gaps would give 1.59 eV.", "The structure is the supercell's average, in LuNbO4's symmetry, and the atoms lie up to 0.05 Å from its sites. A learned potential took the relaxation's first steps, and DFT finished it.", "The formation energy is relative to hcp Lu (ferromagnetic in r²SCAN, unlike the real metal; the moments lower that metal by about 25 meV per Lu atom), bcc Ta, bcc Nb and O₂ molecules."], "on_the_method": {"known_error": "In our tests on 35 oxides of early transition metals to which it gave over 4 eV, HSE06's gap was always wider than the measured one, mostly an edge of absorption, by 1.0 eV on average."}}, "run_times": {"this_property": ["r²SCAN single point, 2 runs (12 atoms): 14 s (288 k-points) and 23 s (75 k-points, spin-polarised) on 4 vCPUs.", "r²SCAN relaxation (12 atoms, 75 k-points, 7 steps): 16 s on 4 vCPUs (Intel Xeon Platinum 8488C).", "r²SCAN single point with band energies, 2 runs (12 atoms, 75 k-points): 12 s (bands at 143 k-points) and 12 s (bands at 15 k-points) on 4 vCPUs.", "r²SCAN single point with band energies (12 atoms, 75 k-points, bands at 24 k-points): 3 s on 16 vCPUs (AMD EPYC).", "The learned potential PET-MAD, first guess at the structure, which DFT may not use (12 atoms): 13 s on 4 vCPUs (AMD EPYC).", "r²SCAN single point, 4 runs (12 atoms): from 8 s (80 k-points) to 18 s (288 k-points) on 4 vCPUs (AMD EPYC), summing to 48 s.", "r²SCAN relaxation (12 atoms, 75 k-points, 6 steps): 14 s on 4 vCPUs (AMD EPYC).", "r²SCAN relaxation (120 atoms, 2×2×2 k-mesh, 5 steps): 94 s on 16 vCPUs (AMD EPYC).", "r²SCAN single point with band energies, 2 runs: 7 s (12 atoms, 75 k-points, bands at 142 k-points) and 71 s (120 atoms, 1 k-point, bands at 9 k-points) on 16 vCPUs (AMD EPYC).", "r²SCAN single point with band energies, 4 runs (12 atoms): from 5 s (10 k-points, bands at 6 k-points) to 9 s (75 k-points, bands at 15 k-points) on 4 vCPUs (AMD EPYC), summing to 29 s.", "The learned potential PET-MAD, relaxations of the shaken end members, with the choice of their supercell (120 atoms): 55 s on 4 vCPUs (AMD EPYC).", "HSE06 single point with band energies, 4 runs (12 atoms, bands at 6 k-points): from 13 s (45 k-points) to 21 s (10 k-points) on 16 vCPUs (AMD EPYC), summing to 67 s.", "icet and the learned potential PET-MAD, search for a special quasirandom structure, and its relaxation to start DFT from (120 atoms): 41 s on 4 vCPUs (AMD EPYC).", "r²SCAN+SOC single point with band energies, 2 runs (12 atoms, 10 k-points, bands at 6 k-points): 11 to 12 s each on 4 vCPUs (AMD EPYC).", "HSE06 single point with unfolded bands (120 atoms, 1 k-point, bands at 6 k-points): 98 min on 16 vCPUs (AMD EPYC).", "Together these used 27 vCPU-hours.", "Its runs, timed or not, include those on its pure end members."]}}